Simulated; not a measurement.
{"formula": "Mg14CdZnO16", "space_group": "P4/mmm", "property": "infrared spectrum", "method": {"name": "r²SCAN, from the harmonic vibrations at Γ and the Born charges", "program": "dft", "known_error": "In our tests of r²SCAN on 200 measured infrared and Raman lines of 41 crystals, half of the frequencies were within 1.6% and nine in ten within 7%, soft ones worst, but no intensity was compared with a measurement."}, "notes": ["Only a few kinds of bond are examined in naming a mode's motion, so it may also stretch others.", "The lines are at their harmonic, transverse frequencies. Stability away from Γ wasn't calculated. Intensities are areas, averaged over directions and for a mole of the formula as it's written. A relative one has the largest as 100, and is null where symmetry forbids the line. Brackets give the direction of the field that is absorbed. Only the main shares of the kinetic energy are given.", "The remaining notes are on the crystal's structure and ground state.", "The gap in r²SCAN is typically 20 to 30% too narrow, by our tests."], "structure": {"cell": {"a": 8.503, "c": 4.259}, "sites": [["Mg", "2e", 0, 0.5, 0.5], ["Mg", "4k", 0.2526, 0.2526, 0.5], ["Mg", "4l", 0.2554, 0, 0], ["Mg", "4n", 0.2507, 0.5, 0], ["Cd", "1b", 0, 0, 0.5], ["Zn", "1d", 0.5, 0.5, 0.5], ["O", "1a", 0, 0, 0], ["O", "1c", 0.5, 0.5, 0], ["O", "2f", 0, 0.5, 0], ["O", "4j", 0.2499, 0.2499, 0], ["O", "4m", 0.265, 0, 0.5], ["O", "4o", 0.2495, 0.5, 0.5]], "relaxed_in": "r²SCAN", "starting_structure": "a calculated one from the Materials Project"}, "values": {"infrared_active_lines": 30, "strongest_line_cm-1": 350, "its_intensity_km_per_mol": 5849, "total_intensity_km_per_mol": 19377, "highest_polar_longitudinal_frequency_cm-1": 709, "lines": [{"frequency_cm-1": 122, "symmetry": "A2u (∥ c)", "relative_intensity": 0, "raman_active": false, "kinetic_energy": "Cd 62%, Zn 20%"}, {"frequency_cm-1": 140, "symmetry": "Eu (⊥ c)", "relative_intensity": 0, "raman_active": false, "kinetic_energy": "Cd 65%"}, {"frequency_cm-1": 168, "symmetry": "A2u (∥ c)", "relative_intensity": 1, "raman_active": false, "kinetic_energy": "Zn 65%"}, {"frequency_cm-1": 173, "symmetry": "Eu (⊥ c)", "relative_intensity": 4, "raman_active": false, "kinetic_energy": "Zn 69%, Mg 17%"}, {"frequency_cm-1": 202, "symmetry": "B2g", "relative_intensity": null, "raman_active": true, "kinetic_energy": "Mg 69%, O 31%"}, {"frequency_cm-1": 210, "symmetry": "Eg", "relative_intensity": null, "raman_active": true, "kinetic_energy": "Mg 73%, O 27%"}, {"frequency_cm-1": 212, "symmetry": "B2u", "relative_intensity": null, "raman_active": false, "kinetic_energy": "Mg 75%, O 25%"}, {"frequency_cm-1": 219, "symmetry": "A2g", "relative_intensity": null, "raman_active": false, "kinetic_energy": "Mg 76%, O 24%"}, {"frequency_cm-1": 242, "symmetry": "A2g", "relative_intensity": null, "raman_active": false, "kinetic_energy": "Mg 85%, O 15%"}, {"frequency_cm-1": 250, "symmetry": "B1g", "relative_intensity": null, "raman_active": true, "kinetic_energy": "Mg 94%"}, {"frequency_cm-1": 257, "symmetry": "Eu (⊥ c)", "relative_intensity": 0, "raman_active": false, "kinetic_energy": "Mg 67%, O 27%"}, {"frequency_cm-1": 275, "symmetry": "Eu (⊥ c)", "relative_intensity": 2, "raman_active": false, "kinetic_energy": "Mg 63%, O 26%"}, {"frequency_cm-1": 279, "symmetry": "B2u", "relative_intensity": null, "raman_active": false, "kinetic_energy": "Mg 87%"}, {"frequency_cm-1": 280, "symmetry": "Eu (⊥ c)", "relative_intensity": 0, "raman_active": false, "kinetic_energy": "Mg 83%, O 17%"}, {"frequency_cm-1": 294, "symmetry": "A2u (∥ c)", "relative_intensity": 0, "raman_active": false, "kinetic_energy": "Mg 92%"}, {"frequency_cm-1": 300, "symmetry": "A2u (∥ c)", "relative_intensity": 0, "raman_active": false, "kinetic_energy": "Mg 71%, O 21%"}, {"frequency_cm-1": 300, "symmetry": "Eu (⊥ c)", "relative_intensity": 14, "raman_active": false, "kinetic_energy": "Mg 58%, O 42%"}, {"frequency_cm-1": 303, "symmetry": "B1g", "relative_intensity": null, "raman_active": true, "kinetic_energy": "Mg 69%, O 31%"}, {"frequency_cm-1": 308, "symmetry": "Eg", "relative_intensity": null, "raman_active": true, "kinetic_energy": "Mg 93%"}, {"frequency_cm-1": 313, "symmetry": "A1g", "relative_intensity": null, "raman_active": true, "kinetic_energy": "Mg 72%, O 28%"}, {"frequency_cm-1": 314, "symmetry": "B1u", "relative_intensity": null, "raman_active": false, "kinetic_energy": "Mg 96%"}, {"frequency_cm-1": 320, "symmetry": "Eu (⊥ c)", "relative_intensity": 2, "raman_active": false, "kinetic_energy": "O 53%, Mg 47%", "motion": "stretches Mg–O"}, {"frequency_cm-1": 325, "symmetry": "A1g", "relative_intensity": null, "raman_active": true, "kinetic_energy": "Mg 98%"}, {"frequency_cm-1": 328, "symmetry": "A2g", "relative_intensity": null, "raman_active": false, "kinetic_energy": "O 74%, Mg 26%", "motion": "stretches Mg–O"}, {"frequency_cm-1": 334, "symmetry": "B1g", "relative_intensity": null, "raman_active": true, "kinetic_energy": "Mg 98%"}, {"frequency_cm-1": 350, "symmetry": "A2u (∥ c)", "relative_intensity": 100, "raman_active": false, "kinetic_energy": "O 58%, Mg 42%", "motion": "stretches Mg–O"}, {"frequency_cm-1": 351, "symmetry": "Eu (⊥ c)", "relative_intensity": 62, "raman_active": false, "kinetic_energy": "Mg 53%, O 44%", "motion": "stretches Mg–O"}, {"frequency_cm-1": 355, "symmetry": "B2g", "relative_intensity": null, "raman_active": true, "kinetic_energy": "Mg 92%"}, {"frequency_cm-1": 357, "symmetry": "B2u", "relative_intensity": null, "raman_active": false, "kinetic_energy": "Mg 96%"}, {"frequency_cm-1": 358, "symmetry": "Eg", "relative_intensity": null, "raman_active": true, "kinetic_energy": "Mg 100%"}, {"frequency_cm-1": 359, "symmetry": "Eu (⊥ c)", "relative_intensity": 39, "raman_active": false, "kinetic_energy": "Mg 77%, O 23%"}, {"frequency_cm-1": 365, "symmetry": "B2g", "relative_intensity": null, "raman_active": true, "kinetic_energy": "O 56%, Mg 44%", "motion": "stretches Mg–O"}, {"frequency_cm-1": 368, "symmetry": "A2g", "relative_intensity": null, "raman_active": false, "kinetic_energy": "Mg 90%"}, {"frequency_cm-1": 372, "symmetry": "B2u", "relative_intensity": null, "raman_active": false, "kinetic_energy": "O 71%, Mg 29%", "motion": "stretches Mg–O"}, {"frequency_cm-1": 373, "symmetry": "B1g", "relative_intensity": null, "raman_active": true, "kinetic_energy": "O 90%"}, {"frequency_cm-1": 375, "symmetry": "Eu (⊥ c)", "relative_intensity": 32, "raman_active": false, "kinetic_energy": "Mg 75%, O 21%"}, {"frequency_cm-1": 376, "symmetry": "A2u (∥ c)", "relative_intensity": 2, "raman_active": false, "kinetic_energy": "O 75%, Mg 24%", "motion": "stretches Mg–O"}, {"frequency_cm-1": 379, "symmetry": "Eg", "relative_intensity": null, "raman_active": true, "kinetic_energy": "O 73%, Mg 27%", "motion": "stretches Mg–O"}, {"frequency_cm-1": 384, "symmetry": "Eu (⊥ c)", "relative_intensity": 35, "raman_active": false, "kinetic_energy": "O 87%", "motion": "stretches Mg–O"}, {"frequency_cm-1": 392, "symmetry": "A2u (∥ c)", "relative_intensity": 1, "raman_active": false, "kinetic_energy": "Mg 95%", "motion": "stretches Mg–O"}, {"frequency_cm-1": 402, "symmetry": "A2g", "relative_intensity": null, "raman_active": false, "kinetic_energy": "O 77%, Mg 23%", "motion": "stretches Mg–O"}, {"frequency_cm-1": 403, "symmetry": "B2g", "relative_intensity": null, "raman_active": true, "kinetic_energy": "Mg 61%, O 39%", "motion": "stretches Mg–O"}, {"frequency_cm-1": 403, "symmetry": "Eu (⊥ c)", "relative_intensity": 9, "raman_active": false, "kinetic_energy": "O 69%, Mg 30%", "motion": "stretches Mg–O"}, {"frequency_cm-1": 404, "symmetry": "B2u", "relative_intensity": null, "raman_active": false, "kinetic_energy": "O 87%", "motion": "stretches Mg–O"}, {"frequency_cm-1": 409, "symmetry": "A1g", "relative_intensity": null, "raman_active": true, "kinetic_energy": "Mg 73%, O 27%"}, {"frequency_cm-1": 412, "symmetry": "Eu (⊥ c)", "relative_intensity": 0, "raman_active": false, "kinetic_energy": "Mg 61%, O 39%"}, {"frequency_cm-1": 416, "symmetry": "Eg", "relative_intensity": null, "raman_active": true, "kinetic_energy": "O 93%", "motion": "stretches Mg–O"}, {"frequency_cm-1": 421, "symmetry": "A2u (∥ c)", "relative_intensity": 0, "raman_active": false, "kinetic_energy": "O 93%", "motion": "stretches Mg–O"}, {"frequency_cm-1": 430, "symmetry": "B1u", "relative_intensity": null, "raman_active": false, "kinetic_energy": "O 96%", "motion": "stretches Mg–O"}, {"frequency_cm-1": 437, "symmetry": "Eu (⊥ c)", "relative_intensity": 0, "raman_active": false, "kinetic_energy": "O 85%", "motion": "stretches Mg–O"}, {"frequency_cm-1": 451, "symmetry": "A2u (∥ c)", "relative_intensity": 0, "raman_active": false, "kinetic_energy": "O 98%"}, {"frequency_cm-1": 453, "symmetry": "Eu (⊥ c)", "relative_intensity": 0, "raman_active": false, "kinetic_energy": "O 90%", "motion": "stretches Mg–O"}, {"frequency_cm-1": 454, "symmetry": "A1g", "relative_intensity": null, "raman_active": true, "kinetic_energy": "O 85%"}, {"frequency_cm-1": 466, "symmetry": "B2g", "relative_intensity": null, "raman_active": true, "kinetic_energy": "O 96%", "motion": "stretches Mg–O"}, {"frequency_cm-1": 472, "symmetry": "Eg", "relative_intensity": null, "raman_active": true, "kinetic_energy": "O 100%", "motion": "stretches Mg–O"}, {"frequency_cm-1": 476, "symmetry": "B1g", "relative_intensity": null, "raman_active": true, "kinetic_energy": "O 95%"}, {"frequency_cm-1": 484, "symmetry": "B2u", "relative_intensity": null, "raman_active": false, "kinetic_energy": "O 100%", "motion": "stretches Mg–O"}, {"frequency_cm-1": 486, "symmetry": "A2g", "relative_intensity": null, "raman_active": false, "kinetic_energy": "O 100%", "motion": "stretches Mg–O"}, {"frequency_cm-1": 513, "symmetry": "Eu (⊥ c)", "relative_intensity": 0, "raman_active": false, "kinetic_energy": "O 96%"}, {"frequency_cm-1": 524, "symmetry": "A2u (∥ c)", "relative_intensity": 0, "raman_active": false, "kinetic_energy": "O 97%"}, {"frequency_cm-1": 567, "symmetry": "Eu (⊥ c)", "relative_intensity": 2, "raman_active": false, "kinetic_energy": "O 77%, Mg 22%"}, {"frequency_cm-1": 571, "symmetry": "B2g", "relative_intensity": null, "raman_active": true, "kinetic_energy": "O 70%, Mg 30%", "motion": "stretches Mg–O"}, {"frequency_cm-1": 582, "symmetry": "Eu (⊥ c)", "relative_intensity": 14, "raman_active": false, "kinetic_energy": "O 82%, Mg 17%", "motion": "stretches Mg–O"}, {"frequency_cm-1": 592, "symmetry": "Eu (⊥ c)", "relative_intensity": 4, "raman_active": false, "kinetic_energy": "O 70%, Mg 29%", "motion": "stretches Mg–O"}, {"frequency_cm-1": 600, "symmetry": "A1g", "relative_intensity": null, "raman_active": true, "kinetic_energy": "O 75%, Mg 25%"}, {"frequency_cm-1": 637, "symmetry": "B1g", "relative_intensity": null, "raman_active": true, "kinetic_energy": "O 77%, Mg 23%"}, {"frequency_cm-1": 646, "symmetry": "A1g", "relative_intensity": null, "raman_active": true, "kinetic_energy": "O 84%, Mg 16%"}, {"frequency_cm-1": 650, "symmetry": "A2u (∥ c)", "relative_intensity": 5, "raman_active": false, "kinetic_energy": "O 92%", "motion": "stretches Cd–O"}]}, "ground_state": {"method": "r²SCAN", "program": "dft", "energy_above_hull_meV_per_atom": 37, "magnetic_order": "none"}, "notes_on_the_results": {"notes": ["By symmetry, the optical modes are 6A1g + 6B1g + 6B2g + 6Eg, seen in Raman spectra alone; 11A2u + 19Eu, seen in infrared spectra alone; and 6A2g + 2B1u + 6B2u, seen in neither.", "The Born charges, as means over directions and each element's atoms, are 2.01 for Mg, 2.17 for Cd, 2.24 for Zn and −2.04 for O."]}, "run_times": {"this_property": ["r²SCAN DFPT Γ-point phonons, permittivity and Born charges with their ground state (32 atoms, 32 k-points, further k-points of its own for the field's response): 44 s on 16 vCPUs (AMD EPYC)."]}}